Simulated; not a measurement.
{"material": "amorphous SiO₂/largely crystalline HfO₂ with an oxide layer of Th, at 10.9×10¹⁴ cations/cm²", "family": "thinner and thicker dipole layers between amorphous silica and largely crystalline hafnia", "design": {"dopant": "Th", "codopant": null, "share": 50, "cations": 12}, "added_cations_1e14_per_cm2": {"Th": 10.88}, "method": "Learned potentials made this structure. NEP89 quenched the two films, and PET-MAD relaxed them, and then, with every mass set to 25 u, melted the middle of the stack at 5000 K, held it at 3200 K for 4.5 ps, cooled it to 1400 K in 9 ps and then to 100 K, and relaxed it. r²SCAN at 500 eV (PAW, Γ point, dipole correction) then relaxed it for up to 12 steps, towards 0.12 eV/Å. Atoms tagged 0 stayed where the potentials put them, and those tagged 2 moved as one body. The undoped stacks' and crystalline oxides' values were calculated beforehand in the DFT code, with the same PAW files. A threshold shift is the vacuum step of a blank, which is the same stack with a layer of HfO₂, less this stack's. The blank's layer has as many cations as this one. What HSE06 adds to the blank is taken from a blank with eight. No cell was tested for whether bonds still join the silica to the hafnia.", "check_against_measurements": "At this dose the method failed its check. With La, Al and Y, mean shifts from the blank were 0.37 V off, where predicting no shift gives 0.29, though the three came out in the measured order. From the stack with no layer, which wasn't the check's zero, they were 0.20 V off. The measured values were interpolated or scaled from other doses, and the other elements and quantities are unchecked at this one. No measured shift was compared for Th.", "limits": "There is no silicon channel, gate metal or fixed charge, and the layer was put at the interface by hand. The potentials have no explicit long-range electrostatics. PET-MAD's energies favour large dipoles more than r²SCAN's do, so it probably exaggerates differences between layers. The slab's free faces can set its gap. The melt's height is fixed by an assumed volume for each oxide, which the added thickness mostly repeats.", "note": "This is one small glass. Its step scatters from glass to glass by 0.6 to 1.2 V, depending on the layer, so only the mean of many is a prediction. A state's shares are as the DFT code divides it among the atoms, and another division would give other shares.", "zero_of_the_shifts": "The blank only adds HfO₂ to HfO₂, which should shift nothing, yet its vacuum step lies 0.41 ± 0.05 V from that of the stack with no layer, for an unknown cause. So the zero of these shifts is unsure by about that much, and those from the blank were mostly more negative than the measured ones.", "threshold_shift_of_all_cells_V": {"mean": -0.515, "standard_error": 0.069, "cells": 127, "mean_from_the_stack_with_no_layer": -0.105}, "r2SCAN": {"vacuum_step_hafnia_less_silica_eV": -1.548, "slab_gap_eV": 3.891, "highest_filled_state_shares": {"O": 0.83, "Si": 0.01, "Hf": 0.0, "Th": 0.16}, "lowest_empty_state_shares": {"O": 0.43, "Si": 0.0, "Hf": 0.48, "Th": 0.09}, "threshold_shift_V": 1.455, "largest_force_left_eV_per_angstrom": 0.382, "dopants": {"Th": {"effective_coordination_number": 5.29, "oxygen_bond_angstrom": 2.33, "share_of_its_oxygens_on_Si": 0.47, "share_of_its_oxygens_on_Hf": 0.42}}, "Si_O_Si_bridges": 38, "oxygens_on_one_Si": 20, "O_O_bonds": 0}, "HSE06_on_that_structure": {"vacuum_step_hafnia_less_silica_eV": -1.704, "slab_gap_eV": 4.873}, "structure_from_the_learned_potentials": {"cell_angstrom": [10.5, 10.5, 31.0], "elements": "O O O O Si O O Si O O O Si O O Si O O Si O O O O O O O O O O Si O Si O Si O O Si O Si O O O O Si O Si O O Si O O Si Si Si O O Si O O O O O Si Si O Si Si O Si Si Si O O O O O O O O O O O Hf Hf O Hf Hf O O O O O O O O O O O O O Hf O Hf O Hf O O O Hf O O O O Hf O O O O O Hf O Hf O Hf Hf Hf Hf Hf Hf Hf Hf O O O Hf Hf O O Hf O O O Hf O Hf Th O O Th O O O O O O O O O O Th O Th O Th Th O O O Th O O Th O O O Th Th O Th Th O", "tags": "101111010100111100110011010010011000100010010101010101110000000101001001112111112221212111222121222222121211122211112212112111112122122222221112111111111111111111111111111111111111", "positions_angstrom": [[0.849, 1.593, 9.9], [8.316, 8.392, 5.253], [4.08, 4.968, 9.406], [5.114, 3.685, 14.102], [5.376, 4.275, 12.567], [4.382, 0.42, 15.673], [6.318, 6.711, 5.074], [1.555, 4.595, 14.986], [1.421, 1.264, 5.328], [4.093, 10.013, 9.999], [6.534, 1.057, 5.753], [5.37, 5.598, 5.766], [6.275, 1.148, 10.015], [1.904, 3.808, 10.343], [8.828, 7.481, 10.767], [2.4, 0.848, 12.365], [9.181, 1.003, 5.394], [1.27, 0.757, 8.625], [9.114, 0.221, 11.188], [7.368, 8.858, 19.954], [0.269, 9.429, 5.529], [5.67, 9.144, 5.561], [7.988, 6.978, 12.068], [3.361, 7.567, 8.82], [2.613, 5.385, 7.369], [0.061, 5.224, 15.347], [7.86, 4.992, 7.93], [8.038, 2.604, 7.111], [4.334, 1.203, 17.073], [3.978, 0.631, 5.529], [2.709, 4.539, 5.985], [9.205, 6.187, 9.842], [3.534, 3.593, 10.158], [3.137, 3.019, 6.282], [5.168, 0.045, 7.826], [8.206, 8.943, 8.153], [1.578, 9.752, 9.37], [0.126, 0.5, 5.912], [1.202, 4.577, 5.393], [2.591, 0.856, 7.698], [2.65, 8.235, 11.263], [9.595, 8.329, 7.574], [6.825, 8.054, 5.836], [4.199, 3.496, 11.665], [2.78, 1.459, 6.197], [3.98, 2.194, 9.414], [8.992, 4.563, 5.591], [0.544, 1.618, 14.791], [10.44, 6.802, 5.6], [8.701, 8.635, 14.74], [10.389, 5.257, 6.073], [2.961, 8.849, 9.799], [3.793, 6.082, 8.21], [10.148, 8.022, 11.594], [9.683, 3.624, 9.595], [2.079, 9.364, 14.938], [3.939, 5.173, 5.097], [8.042, 10.459, 7.588], [7.034, 8.044, 7.464], [0.086, 0.824, 7.524], [4.993, 6.322, 7.166], [9.786, 8.22, 5.959], [7.77, 4.099, 6.581], [8.187, 8.608, 9.743], [9.235, 4.966, 8.8], [4.898, 0.769, 9.298], [6.305, 4.276, 5.922], [5.329, 0.082, 6.203], [0.434, 3.074, 10.54], [7.97, 1.132, 6.476], [10.423, 5.112, 7.708], [1.389, 2.998, 14.526], [9.784, 7.35, 22.332], [9.281, 6.622, 18.004], [5.665, 7.178, 25.872], [1.928, 10.46, 21.528], [8.777, 0.596, 18.324], [9.913, 3.763, 22.3], [7.129, 3.611, 22.192], [5.789, 1.964, 17.11], [8.428, 1.927, 24.109], [1.708, 8.924, 25.498], [4.294, 0.175, 24.399], [4.543, 3.523, 22.322], [9.541, 3.677, 24.398], [5.966, 8.824, 21.656], [5.706, 5.422, 23.916], [4.881, 4.353, 17.864], [9.298, 5.486, 20.394], [6.823, 6.934, 21.392], [8.107, 7.173, 25.924], [2.855, 0.174, 25.922], [3.179, 5.425, 24.11], [6.695, 9.4, 16.623], [0.414, 7.177, 25.87], [7.696, 3.897, 17.515], [5.665, 3.674, 25.873], [0.457, 8.923, 23.913], [2.855, 3.674, 25.926], [1.707, 5.424, 25.498], [8.106, 0.174, 25.922], [6.96, 8.924, 25.499], [10.122, 1.876, 16.122], [1.708, 1.922, 25.498], [7.369, 2.037, 20.144], [0.456, 5.425, 23.912], [10.058, 9.155, 19.982], [3.407, 7.067, 20.503], [4.494, 7.153, 22.287], [3.178, 1.926, 24.109], [8.43, 8.924, 24.109], [8.427, 5.426, 24.108], [8.549, 3.62, 20.785], [4.456, 8.798, 20.205], [1.718, 0.473, 15.106], [4.512, 0.252, 22.059], [8.106, 3.676, 25.926], [5.706, 1.916, 23.916], [9.354, 4.902, 16.984], [0.455, 1.916, 23.914], [5.704, 5.178, 21.77], [9.706, 0.114, 22.174], [6.958, 1.923, 25.5], [8.52, 0.075, 20.294], [7.663, 6.816, 19.469], [0.284, 5.664, 21.75], [3.479, 0.287, 20.089], [6.198, 3.074, 18.694], [4.293, 3.676, 24.402], [5.873, 1.874, 21.798], [2.855, 7.174, 25.923], [5.706, 8.922, 23.916], [2.214, 1.967, 19.753], [9.544, 0.176, 24.397], [6.958, 5.424, 25.5], [3.178, 8.925, 24.109], [0.415, 3.676, 25.868], [4.293, 7.176, 24.399], [5.666, 0.176, 25.872], [0.414, 0.175, 25.87], [2.646, 6.797, 18.628], [0.462, 9.048, 21.798], [4.252, 5.319, 20.343], [9.544, 7.175, 24.397], [7.755, 1.823, 11.6], [3.463, 9.243, 14.027], [5.039, 5.857, 12.584], [8.432, 10.443, 15.996], [6.826, 3.849, 12.05], [6.194, 0.983, 13.019], [6.252, 6.871, 18.088], [10.379, 9.708, 16.883], [3.021, 2.134, 17.312], [10.235, 2.792, 11.919], [1.913, 9.944, 18.899], [7.023, 0.09, 21.783], [4.817, 6.869, 15.424], [4.842, 1.991, 19.994], [3.382, 7.139, 13.113], [0.335, 3.837, 17.974], [5.899, 5.024, 15.906], [9.986, 0.843, 13.839], [1.204, 2.233, 21.716], [0.514, 1.325, 18.157], [6.885, 4.741, 19.946], [4.386, 0.017, 18.214], [1.58, 7.298, 21.241], [2.67, 4.22, 18.487], [2.402, 8.61, 16.342], [2.015, 5.526, 13.73], [0.82, 8.189, 18.087], [7.996, 5.611, 15.413], [2.52, 4.763, 16.267], [1.594, 4.436, 20.827], [4.864, 8.448, 17.074], [4.143, 1.218, 13.568], [9.96, 2.025, 20.249], [9.411, 6.962, 13.768], [0.532, 10.224, 11.93], [1.017, 8.541, 13.986]]}, "structure_after_r2SCAN": {"cell_angstrom": [10.5, 10.5, 31.0], "elements": "O O O O Si O O Si O O O Si O O Si O O Si O O O O O O O O O O Si O Si O Si O O Si O Si O O O O Si O Si O O Si O O Si Si Si O O Si O O O O O Si Si O Si Si O Si Si Si O O O O O O O O O O O Hf Hf O Hf Hf O O O O O O O O O O O O O Hf O Hf O Hf O O O Hf O O O O Hf O O O O O Hf O Hf O Hf Hf Hf Hf Hf Hf Hf Hf O O O Hf Hf O O Hf O O O Hf O Hf Th O O Th O O O O O O O O O O Th O Th O Th Th O O O Th O O Th O O O Th Th O Th Th O", "tags": "101111010100111100110011010010011000100010010101010101110000000101001001112111112221212111222121222222121211122211112212112111112122122222221112111111111111111111111111111111111111", "positions_angstrom": [[0.893, 1.626, 9.875], [8.316, 8.392, 5.253], [4.129, 4.966, 9.375], [5.002, 3.534, 14.015], [5.299, 4.238, 12.546], [3.87, 0.796, 15.329], [6.318, 6.711, 5.074], [1.204, 4.8, 14.73], [1.421, 1.264, 5.328], [4.04, 9.99, 9.96], [6.534, 1.057, 5.753], [5.37, 5.598, 5.766], [6.134, 1.069, 10.28], [1.914, 3.849, 10.216], [8.763, 7.492, 10.691], [2.442, 0.944, 12.145], [9.181, 1.003, 5.394], [1.27, 0.757, 8.625], [9.211, 0.337, 10.91], [6.763, 9.109, 19.584], [0.269, 9.429, 5.529], [5.67, 9.144, 5.561], [7.841, 6.98, 11.91], [3.331, 7.556, 8.814], [2.613, 5.385, 7.369], [-0.228, 5.491, 15.199], [7.86, 4.992, 7.93], [8.038, 2.604, 7.111], [3.894, 1.517, 16.752], [3.978, 0.631, 5.529], [2.709, 4.539, 5.985], [9.232, 6.207, 9.808], [3.539, 3.592, 10.072], [3.137, 3.019, 6.282], [5.168, 0.045, 7.826], [8.206, 8.943, 8.153], [1.537, 9.743, 9.334], [0.126, 0.5, 5.912], [1.202, 4.577, 5.393], [2.591, 0.856, 7.698], [2.545, 8.281, 11.235], [9.595, 8.329, 7.574], [6.825, 8.054, 5.836], [4.153, 3.494, 11.59], [2.78, 1.459, 6.197], [4.006, 2.201, 9.335], [8.992, 4.563, 5.591], [0.133, 1.85, 14.521], [10.44, 6.802, 5.6], [8.358, 8.905, 14.445], [10.389, 5.257, 6.073], [2.91, 8.838, 9.768], [3.793, 6.082, 8.21], [10.033, 8.099, 11.524], [9.669, 3.605, 9.555], [1.813, 9.626, 14.748], [3.939, 5.173, 5.097], [8.042, 10.459, 7.588], [7.034, 8.044, 7.464], [0.086, 0.824, 7.524], [4.993, 6.322, 7.166], [9.786, 8.22, 5.959], [7.77, 4.099, 6.581], [8.115, 8.632, 9.72], [9.235, 4.966, 8.8], [4.892, 0.749, 9.323], [6.305, 4.276, 5.922], [5.329, 0.082, 6.203], [0.463, 3.11, 10.467], [7.97, 1.132, 6.476], [10.423, 5.112, 7.708], [0.972, 3.228, 14.328], [9.175, 7.714, 21.982], [8.851, 6.927, 17.724], [5.041, 7.539, 25.521], [1.291, 10.879, 21.212], [8.173, 0.977, 18.029], [9.359, 4.142, 21.983], [6.536, 3.924, 21.885], [5.388, 2.197, 16.801], [7.804, 2.287, 23.759], [1.084, 9.284, 25.148], [3.67, 0.536, 24.048], [3.911, 3.87, 21.976], [8.918, 4.037, 24.048], [5.364, 9.065, 21.291], [5.082, 5.782, 23.565], [4.505, 4.601, 17.527], [8.766, 5.776, 20.036], [6.264, 7.221, 21.076], [7.483, 7.534, 25.574], [2.232, 0.535, 25.572], [2.555, 5.786, 23.76], [6.142, 9.659, 16.237], [-0.209, 7.537, 25.52], [7.334, 4.152, 17.297], [5.041, 4.035, 25.523], [-0.166, 9.284, 23.563], [2.232, 4.035, 25.576], [1.083, 5.785, 25.148], [7.483, 0.535, 25.572], [6.336, 9.284, 25.149], [9.633, 2.136, 15.785], [1.084, 2.283, 25.148], [6.856, 2.312, 19.911], [-0.168, 5.786, 23.562], [9.481, 9.535, 19.618], [2.788, 7.353, 20.189], [3.89, 7.494, 21.944], [2.555, 2.286, 23.759], [7.806, 9.284, 23.759], [7.803, 5.786, 23.758], [8.012, 3.919, 20.5], [3.86, 9.065, 19.84], [1.262, 0.667, 14.785], [3.846, 0.657, 21.716], [7.482, 4.037, 25.575], [5.082, 2.277, 23.566], [8.965, 5.175, 16.764], [-0.169, 2.276, 23.564], [5.145, 5.471, 21.415], [9.008, 0.41, 21.835], [6.334, 2.283, 25.15], [7.872, 0.336, 19.936], [7.174, 7.06, 19.155], [-0.307, 6.062, 21.413], [2.902, 0.649, 19.729], [5.781, 3.308, 18.373], [3.669, 4.036, 24.052], [5.286, 2.182, 21.459], [2.232, 7.535, 25.573], [5.083, 9.283, 23.565], [1.71, 2.352, 19.467], [8.92, 0.536, 24.046], [6.335, 5.785, 25.15], [2.555, 9.285, 23.758], [-0.208, 4.037, 25.518], [3.67, 7.537, 24.049], [5.042, 0.536, 25.521], [-0.209, 0.536, 25.52], [2.119, 7.08, 18.295], [-0.145, 9.46, 21.453], [3.745, 5.668, 19.96], [8.92, 7.536, 24.046], [7.913, 1.855, 11.688], [3.215, 9.411, 13.879], [4.924, 5.8, 12.797], [7.858, 10.741, 15.507], [6.747, 3.814, 12.013], [6.589, 0.966, 13.41], [5.871, 7.051, 17.691], [9.865, 10.038, 16.641], [2.619, 2.458, 17.05], [10.274, 2.89, 11.861], [1.375, 10.321, 18.603], [6.342, 0.352, 21.403], [4.362, 7.121, 15.214], [4.338, 2.359, 19.637], [3.176, 7.207, 13.164], [-0.022, 4.112, 17.676], [5.558, 5.286, 15.626], [9.609, 1.065, 13.518], [0.756, 2.691, 21.424], [-0.119, 1.631, 17.904], [6.362, 5.035, 19.644], [3.918, 0.331, 17.903], [0.931, 7.71, 20.816], [2.295, 4.508, 18.151], [2.051, 8.945, 16.192], [1.583, 5.692, 13.418], [0.28, 8.523, 17.803], [7.694, 5.846, 15.191], [2.278, 5.021, 15.902], [1.137, 4.876, 20.624], [4.417, 8.697, 16.933], [4.27, 1.197, 13.206], [9.474, 2.435, 19.968], [9.17, 7.156, 13.681], [0.536, 10.247, 11.828], [0.799, 8.696, 13.844]]}, "run_times": ["melt and quench of 2 cells with the learned potential PET-MAD, 64 runs (180 atoms): 2,198 to 5,347 s each on 4 vCPUs (AMD EPYC, Intel Xeon).", "r²SCAN relaxation, 127 runs (180 atoms): 214 to 1,680 s each on 16 vCPUs (AMD EPYC, Intel Xeon).", "HSE06 single point, 4 runs (180 atoms): 546 to 1,137 s each on 16 vCPUs (AMD EPYC, Intel Xeon)."]}